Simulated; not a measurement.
{"material": "amorphous Sb₂₈Se₅₂S₂₀", "family": "selector and phase-change alloys", "design": {"base": "Se", "second": "S", "second_percent": 20, "third": "Sb", "third_percent": 28, "fourth": null, "fourth_percent": 0}, "nominal_atomic_percent": {"S": 20.0, "Sb": 28.0, "Se": 52.0}, "method": "A learned potential (a NEP) made 4 melts of about 100 atoms at 1400 K. The DFT code then cooled them on r²SCAN+rVV10's own forces, from 1200 to 300 K at 14 K/ps under 0.3 GPa, at Γ, with large-core PAW datasets, a cutoff of 300 eV, a smearing of 0.15 eV, steps of 7 fs and a loose convergence of the electrons. It then relaxed the atoms and the volume at 0 K, with its usual datasets. The load was chosen to bring six trial glasses near their measured densities when a learned potential cooled them. So fast a quench leaves more disorder than a real glass has, and the composition may really crystallise or unmix. The DFT code calculated the cells in r²SCAN+rVV10 at Γ, without spin. A cell counts as relaxed if no force is over 0.15 eV/Å. A learned potential proposes how the ions follow a strain or a field, and directions in which it slides are pinned. That can leave one cell's modulus a fifth too high. The moduli are Voigt's averages, an upper bound. Neighbours are counted within 0.4 Å of the sum of their covalent radii but not across four-membered rings, and their means are over the atoms. The mean bond length averages each kind of bond's median. The formation energy is from the elements' crystals, in the same build and at the same cutoff but on their own k-meshes, with no correction. The electrons' responses are plain r²SCAN's. ε∞ and the Born charges are by perturbation theory, on a shifted 2×2×2 mesh. The spectrum is the DFT code's, of independent electrons on a 2×2×2 mesh, with the empty bands raised by HSE06's shift. Tauc's line is fitted where α is 100,000 to 400,000 per cm. The index is at 1550 nm, from that spectrum alone. The index leaves out the defects' absorption, below the Tauc gap or under 0.25 eV in r²SCAN. From that cut up to the foot of the range of Tauc's fit, or to 0.2 eV above the cut if that is higher, ε₂ is capped by a curve of Tauc's form, (1 − cut/E)², which is scaled to meet the spectrum there, so that ε₂ falls to zero with no step. That shape is a choice. The index's standard error holds the cut and the cap still. A nearly gapless cell's index can be a fifth from the others'. In plain r²SCAN the mean gap of the cells is 1.34 eV at Γ, but 1.25 eV on the spectrum's mesh, so a gap at Γ can overstate a cell's band gap.", "check_against_measurements": "None of these values has been checked against measurements.", "density_g_per_cm3": {"mean": 4.498, "standard_error": 0.022, "cells": 4}, "youngs_modulus_gpa": null, "refractive_index": {"mean": 2.837, "standard_error": 0.018, "cells": 4}, "static_dielectric_constant": {"mean": 14.801, "standard_error": 0.625, "cells": 4}, "tauc_gap_ev": {"mean": 1.591, "standard_error": 0.026, "cells": 4}, "mean_coordination": {"mean": 2.325, "standard_error": 0.01, "cells": 4}, "mean_bond_length_angstrom": {"mean": 2.507, "standard_error": 0.002, "cells": 4}, "formation_energy_ev_per_atom": {"mean": -0.105, "standard_error": 0.002, "cells": 4}, "reuss_lower_bound_on_youngs_modulus_gpa": null, "neighbours": {"S": {"S": {"number": 0.1, "median_distance_angstrom": 2.055}, "Sb": {"number": 1.4, "median_distance_angstrom": 2.482}, "Se": {"number": 0.525, "median_distance_angstrom": 2.222}}, "Sb": {"S": {"number": 1.0, "median_distance_angstrom": 2.482}, "Se": {"number": 2.08, "median_distance_angstrom": 2.625}}, "Se": {"S": {"number": 0.202, "median_distance_angstrom": 2.222}, "Sb": {"number": 1.12, "median_distance_angstrom": 2.625}, "Se": {"number": 0.712, "median_distance_angstrom": 2.361}}}, "spectrum": {"note": "Near and below the gap it includes the defect states that so fast a quench leaves. There one cell's transition can dominate, and so coarse a mesh can exaggerate it.", "photon_energy_ev": [0.6, 1.1, 1.6, 2.1, 2.6, 3.1, 3.6, 4.1, 4.6], "epsilon_2": [0.0, 0.0, 0.019, 1.986, 5.567, 8.527, 10.15, 10.677, 10.162]}, "each_cells_hse06_gap_between_levels_at_gamma_ev": [1.745, 1.838, 1.836, 1.802], "hse06_shift_of_the_spectrum_ev": 0.485, "each_cells_refractive_index": [2.803, 2.829, 2.886, 2.828], "notes_on_the_results": {"why_null": "Values of youngs_modulus_gpa and reuss_lower_bound_on_youngs_modulus_gpa that aren't known to be sound are left out.", "remarks": ["HSE06's highest filled and lowest empty levels at Γ may be a defect's.", "HSE06's shift is how much further apart it puts the six levels on each side of the gap, on average, than r²SCAN does.", "Tauc's line is fitted to the cells' mean r²SCAN spectrum of independent electrons, raised by HSE06's shift, where α is 100,000 to 400,000 cm⁻¹.", "The cells that have a spectrum have a mean density of 4.498 g/cm³.", "The index depends on the place and the shape of its cut. With a linear ramp from 0.2 eV below the cut to 0.2 eV above it, in place of the cap, it would be 2.836."]}, "run_times": ["melt and quench on a learned NEP in LAMMPS, and an anneal on PET-MAD-S 1.6, of which only 4 hot melts are used here, 6 runs (100 atoms): 954 to 1,348 s each on 4 vCPUs (AMD EPYC).", "r²SCAN+rVV10 dynamics in the DFT code, for one of a quench's four stages, 16 runs (100 atoms): 227 to 388 s each on one H100.", "r²SCAN+rVV10 relaxation, 4 runs (100 atoms): 76 to 147 s each on 8 vCPUs (AMD EPYC).", "r²SCAN optical spectrum and HSE06 levels in the DFT code, 4 runs (100 atoms): 124 to 379 s each on 16 vCPUs (AMD EPYC, Intel Xeon).", "r²SCAN+rVV10 elastic constants in the DFT code, with the ions' moves proposed by the learned potential PET-MAD-S 1.6, 4 runs (100 atoms): 248 to 333 s each on 16 vCPUs (AMD EPYC, Intel Xeon).", "r²SCAN response to a field in the DFT code, 4 runs (100 atoms): 19 to 20 s each on one H100.", "r²SCAN+rVV10 force constants in the DFT code, along moves proposed by the learned potential PET-MAD-S 1.6, 4 runs (100 atoms): 120 to 163 s each on 16 vCPUs (AMD EPYC)."]}